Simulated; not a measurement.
{"formula": "Mn", "space_group": "Im-3m", "property": "orbital make-up of the electronic states", "method": {"name": "r²SCAN, with Löwdin's projections of the states", "program": "our DFT code", "known_error": "In our tests on 61 crystals, our DFT code and VASP agreed within 0.05 eV on a centre and 1 point on a share nine times in ten, but another choice of orbitals often changes a share by 10 to 60% of itself, and typically moves a centre by 0.1 eV, or by 0.3 for an early metal's d and 0.7 for a metal's p."}, "notes": ["Our DFT code projects the states on free atoms' orbitals, made orthogonal by Löwdin's method, and our own script averages over energy, so counts and shares are approximate.", "A shell's centre is the mean energy of the middle 80% of its filled states, over all its element's atoms, and its marks are the means around their 10% and 90% points. Its count includes its share of the bonds, so a formally empty shell has one too.", "Energies are from the Fermi level, and states are counted down to −12 eV. A shell may have gaps between its marks, so its centre is a mean and needn't be a level. Weight in a distant band can pull a mark far out, and the centre too.", "Densities of states are of both spins, and are converged to about 5%, except beside narrow peaks and in dips. Those at the Fermi level are averaged over about 0.1 eV, so beside a steep edge they take in its tail.", "The rest of the states lies in shells that aren't named, such as most elements' outer s, or in no orbital, as between the atoms. Most metals' empty p shells aren't projected on, so their neighbours' counts and shares take in part of that weight.", "The remaining notes are on the crystal's structure and ground state.", "r²SCAN can give a metal moments that are too large, or that the real one lacks, and can choose the wrong order.", "r²SCAN's large moments on Mn made several metals' volumes over 5% too large in our tests."], "values": {"filled_shells": {"Mn 3d": {"electrons_per_atom": 5.6, "centre_eV": -3.59, "lower_mark_eV": -4.7, "upper_mark_eV": -1.6}}, "states_at_the_fermi_level_per_eV_per_atom": 0.71, "mean_states_per_eV_per_atom_in_ranges_from_the_fermi_level": {"−1.5 to 0 eV": 0.62, "−0.3 to 0 eV": 0.65, "0 to 0.3 eV": 0.77, "0 to 1.5 eV": 1.44}, "shares_at_the_fermi_level_percent": {"Mn 3d": 73, "the rest": 27}, "states_at_the_fermi_level_per_eV_per_atom_of_its_element": {"Mn 3d": 0.52}}, "structure": {"cell": {"a": 3.103}, "sites": [["Mn", "2a", 0, 0, 0]], "relaxed_in": "r²SCAN", "starting_structure": "a calculated one from the Alexandria database"}, "ground_state": {"method": "r²SCAN", "program": "our DFT code", "energy_above_hull_meV_per_atom": 0, "magnetic_order": "antiferromagnetic"}, "notes_on_the_results": {"notes": ["Within 1.5 eV of the Fermi level the density of states, per eV and atom and averaged over about 0.1 eV, is highest (2.26) at +1.30 eV. Within 1.5 eV of the Fermi level it is lowest (0.56) at the lower end of that range.", "The remaining notes are on the crystal's structure and ground state.", "The crystal's relaxation began in space group P6_3/mmc with 6 atoms in the primitive cell, and didn't keep that symmetry, though it ended within 0.03 Å of some that it had lacked."]}, "run_times": {"this_property": ["Our DFT code, r²SCAN single point with density of states (12 atoms, 264 k-points, 1,575-point k-mesh for the density of states, spin-polarised): 39 s on 16 vCPUs (AMD EPYC)."]}}